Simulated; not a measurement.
{"formula": "ZnInGaO4", "space_group": "R3m", "property": "a dopant's or impurity's charge states, levels and formation energy", "of": {"defect": "Sc on Zn's site"}, "series": ["Guests on Zn's site in ZnInGaO4 (R3m)", "Sc on Zn's site in different crystals"], "results": {"r²SCAN": {"method": {"name": "r²SCAN supercell at one k-point, searched from several starting structures in PBEsol, corrected for its size, and set against HSE06's band edges, with the energies of the states that are stable or nearly so from a larger supercell of 175 atoms", "program": "VASP 6.6.1 for the supercells and the alignment of the band edges, and our DFT code for the host's permittivities, gap in HSE06 and competing phases, with our own scripts for the search, the relaxations and the size correction", "known_error": "As it's run here, 16 levels of single donors were 0.12 eV from measured ones on average, or 39% of their mean depth. It gave no value for 4 more, which may be the harder ones. The tests of the method as it's run here weren't blind: the calculation, and our rules for which values count, were refined after results on those cases had been seen, though nothing was fitted to them. With earlier builds and no larger supercell, a blind test missed our pass mark on 20 donors, whose depths were 0.15 eV from measured ones on average (75% of the mean depth). Formation energies were checked only for 8 interstitial 3d metals in Si, and were 0.43 eV (16%) from measured ones on average, and mostly too low.", "formation_energies": "They are VASP's, all lowered by 0.09 eV, which is our DFT code's difference from it on single points at a charge of +1, each with its own elements. That is because VASP's PAW files here are lighter."}, "values": {"host_band_gap_in_HSE06_eV": 3.03, "stable_charges": [1, 0], "further_charges_may_be_stable": true, "transition_levels": [{"charges": "+1/0", "rests_on": "a hydrogen-like model with r²SCAN's band mass", "above_valence_band_eV": 3.0, "below_conduction_band_eV": 0.03, "kind": "shallow donor"}], "formation_energy_with_fermi_level_at_valence_band_top_eV": {"+1": -2.64, "0": 0.35}, "formation_energy_with_fermi_level_in_mid_gap_eV": -1.13, "growth_for_these_energies": {"favours_the_defect": "most", "chemical_potentials_from_elements_at_0_K_eV": {"Sc": -5.05, "Zn": -0.21}, "in_equilibrium_with": ["the phases into which the crystal would decompose, in its place", "solid InO from Alexandria", "solid ZnO from the Materials Project", "solid In₂O₃ from the Materials Project", "solid Sc₂O₃ from the Materials Project"]}}, "bader_charges": {"method": "Bader's partition of r²SCAN's density in our DFT code, on VASP's structures and spins, in units of e. They are usually much smaller than formal charges.", "by_the_cell's_charge": {"+1": {"guest": 2.06, "atom_that_it_replaces": 1.32, "nearest_neighbours": [{"element": "O", "count": 5, "mean_charge": -1.33, "in_the_perfect_crystal": -1.31}]}}}, "second_code": {"method": "Our DFT code repeated the stable states in r²SCAN as single points on VASP's structures and spins, with its own PAW files and its own energies of the elements. It then searched each for a lower electronic state, with the spin free and the atoms held. The structures, the band edges, any change in a larger supercell and any hydrogen-like estimate are taken from the first calculation, so those aren't checked.", "formation_energy_from_the_elements_in_mid_gap": {"VASP_eV": -5.87, "dft_eV": -5.97, "difference_as_percent": -1.6}, "search_by_charge": {"+1": "It found no state more than 0.05 eV lower."}}}, "HSE06": {"method": {"name": "HSE06 supercell at one k-point, with the atoms relaxed from where r²SCAN left them after a search in PBEsol, and corrected for its size, with r²SCAN's changes of energy in a larger supercell of 175 atoms", "program": "Our DFT code, after the semilocal runs in VASP 6.6.1, with our own scripts for the search, the relaxations and the size correction", "known_error": "As it's run here, 19 levels of single donors were 0.10 eV from measured ones on average, or 32% of their mean depth. It gave no value for 1 more, which may be the harder ones. The tests of the method as it's run here weren't blind: the calculation, and our rules for which values count, were refined after results on those cases had been seen, though nothing was fitted to them. With an earlier build of VASP, no larger supercell and the atoms held, a blind test missed our pass mark on 20 donors, whose depths were 0.13 eV from measured ones on average (59% of the mean depth)."}, "values": {"host_band_gap_eV": 3.06, "stable_charges": [1, 0], "further_charges_may_be_stable": true, "transition_levels": [{"charges": "+1/0", "rests_on": "a hydrogen-like model with r²SCAN's band mass", "above_valence_band_eV": 3.03, "below_conduction_band_eV": 0.03, "kind": "shallow donor"}]}}, "DD-RSH-CAM": {"method": {"name": "DD-RSH-CAM supercell at one k-point, with the atoms relaxed from where r²SCAN left them after a search in PBEsol, and corrected for its size, with r²SCAN's changes of energy in a larger supercell of 175 atoms", "program": "Our DFT code, after the semilocal runs in VASP 6.6.1, with our own scripts for the search, the relaxations and the size correction", "known_error": "As it's run here, 20 levels of single donors were 0.15 eV from measured ones on average, or 50% of their mean depth, and mostly too deep. The tests of the method as it's run here weren't blind: the calculation, and our rules for which values count, were refined after results on those cases had been seen, though nothing was fitted to them. With an earlier build of VASP, no larger supercell and the atoms held, a blind test missed our pass mark on 17 donors, whose depths were 0.19 eV from measured ones on average (79% of the mean depth)."}, "values": {"host_band_gap_eV": 4.49, "stable_charges": [1, 0], "further_charges_may_be_stable": true, "transition_levels": [{"charges": "+1/0", "rests_on": "a hydrogen-like model with r²SCAN's band mass", "above_valence_band_eV": 4.46, "below_conduction_band_eV": 0.03, "kind": "shallow donor"}]}}}, "agreement": "The functionals r²SCAN, HSE06 and DD-RSH-CAM agree that this defect can turn positive (a donor level), and that it is stable at a charge of +1 and 0. A level counts here however deep it is, and needn't dope the crystal. Further charges may be stable in each. The one level that can be compared is (+1/0): r²SCAN, HSE06 and DD-RSH-CAM make it shallow by the same hydrogen-like model, and differ by under 1% of the gap. These results aren't independent: the hybrids start from r²SCAN's structures and spins, or from each other's, and try no other charge, and r²SCAN takes HSE06's band edges.", "formation_energy_from_the_elements_in_mid_gap": {"about": "The guest comes from its element at 0 K, and any atom that it replaces returns to its own, so no compound limits their chemical potentials. The Fermi level is in the middle of HSE06's gap, and each method has its own lowest charge there. The elements have r²SCAN's structures and magnetic orders in each method, but for weak moments and moves worth under 0.05 eV, and any change that r²SCAN found in a larger supercell is added in each. Unless it's noted otherwise, the r²SCAN and rev-vdW-DF2 values are VASP's, shifted by our DFT code's difference from it on single points in r²SCAN. The HSE06 value comes from the same code and supercells as its levels, with no dispersion forces. The rev-vdW-DF2 value comes from single points in VASP on r²SCAN's structures and spins, at each charge within 0.5 eV of the lowest in r²SCAN. HSE06's and rev-vdW-DF2's formation energies haven't been checked against measurements. HSE06's value rests on elemental Sc, and a hybrid is poorly suited to a metal with partly filled d bands.", "r²SCAN": {"program": "VASP, shifted towards our DFT code", "charge": 1, "energy_eV": -5.97}, "HSE06": {"program": "our DFT code", "charge": 1, "energy_eV": -6.01, "by_charge_with_fermi_level_at_valence_band_top_eV": {"+1": -7.54}}, "rev-vdW-DF2": {"program": "VASP, shifted towards our DFT code", "charge": 1, "energy_eV": -5.82}, "agreement": {"on_the_sign": "they agree", "spread_eV": 0.19, "spread_as_percent_of_the_mean_size": 3}}, "explaining_quantities": {"about": "These are for the first supercell, and the charges that came out stable, except those whose energy is only an estimate. Each functional relaxes from the last one's structure, and stops once it's predicted to gain under 8 meV more (16 in r²SCAN, after its first step), so distances may be a few hundredths of an Å off its own minimum, or still the last one's. One k-point can split bonds that should be equal, by as much as 6% for a soft centre in a narrow gap, and so a splitting of that size doesn't show a real distortion. A guest's move off its site may be false too. Orbitals are Kohn–Sham ones at the supercell's one k-point, which misses the band edges, and count from that functional's own valence-band top with no correction for the cell's charge, so they aren't transition levels. The nearest atoms needn't all be bonded.", "host_band_edges_on_r²SCAN's_structure_with_the_mean_potentials_aligned": {"r²SCAN": {"valence_band_top_eV": 0.0, "conduction_band_bottom_eV": 1.76}, "HSE06": {"valence_band_top_eV": -0.96, "conduction_band_bottom_eV": 2.07}}, "host_static_permittivity_in_r²SCAN_principal_values": [9.4, 9.4, 13.0], "r²SCAN": {"moments_and_shares": "within VASP's atomic spheres", "nearest_atoms_of_the_replaced_atom_Å": {"O": [1.97, 1.99, 1.99, 1.99]}, "by_charge": {"+1": {"nearest_atoms_Å": {"O": [2.01, 2.01, 2.01, 2.02, 2.31]}, "guest_off_its_site_Å": 0.07, "largest_move_of_a_host_atom_Å": 0.13, "the_cell's_moment_μB": 0, "highest_filled_orbital": {"eV": -0.27, "percent_on_the_guest": 0}, "lowest_empty_orbital": {"eV": 2.71, "percent_on_the_guest": 1}}}}, "HSE06": {"moments_and_shares": "Hirshfeld's and Voronoi's, in our DFT code", "nearest_atoms_of_the_replaced_atom_Å": {"O": [1.98, 2.0, 2.0, 2.0]}, "by_charge": {"+1": {"nearest_atoms_Å": {"O": [2.0, 2.0, 2.0, 2.01, 2.31]}, "guest_off_its_site_Å": 0.07, "largest_move_of_a_host_atom_Å": 0.14, "the_cell's_moment_μB": 0, "highest_filled_orbital": {"eV": -0.25, "percent_on_the_guest": 0}, "lowest_empty_orbital": {"eV": 4.02, "percent_on_the_guest": 1}}}}, "DD-RSH-CAM": {"moments_and_shares": "Hirshfeld's and Voronoi's, in our DFT code", "nearest_atoms_of_the_replaced_atom_Å": {"O": [1.99, 2.0, 2.0, 2.0]}, "by_charge": {"+1": {"nearest_atoms_Å": {"O": [1.99, 1.99, 1.99, 2.02, 2.31]}, "guest_off_its_site_Å": 0.08, "largest_move_of_a_host_atom_Å": 0.14, "the_cell's_moment_μB": 0, "highest_filled_orbital": {"eV": -0.17, "percent_on_the_guest": 0}, "lowest_empty_orbital": {"eV": 5.49, "percent_on_the_guest": 1}}}}}, "structure": {"host": {"relaxed_in": "r²SCAN", "relaxed_by": "our DFT code", "cell": {"a": 3.311, "c": 25.765}, "sites": [["Zn", "3a", 0, 0, 0], ["In", "3a", 0, 0, 0.2157], ["Ga", "3a", 0, 0, 0.4317], ["O", "3a", 0, 0, 0.0977], ["O", "3a", 0, 0, 0.3553], ["O", "3a", 0, 0, 0.5074], ["O", "3a", 0, 0, 0.9235]], "starting_structure": "a calculated one from the Materials Project"}, "defect_in_r²SCAN": {"supercell_vectors_Å": [[-4.966, -8.601, 0.0], [4.966, -8.601, 0.0], [-1.655, -4.779, 8.588]], "the_16_nearest_atoms_from_the_guest_by_charge_Å": {"+1": [["O", 1.69, -0.98, 0.49], ["O", -0.01, 1.95, 0.48], ["O", -1.7, -0.97, 0.48], ["O", 0.0, 0.0, -2.02], ["O", 0.0, 0.0, 2.31], ["Ga", 0.0, 1.94, 2.5], ["Ga", -1.68, -0.96, 2.5], ["Ga", 1.68, -0.97, 2.51], ["Zn", 1.66, -2.9, -0.08], ["Zn", 3.35, 0.01, -0.08], ["Zn", -1.67, -2.9, -0.07], ["Zn", 1.68, 2.9, -0.07], ["Zn", -3.36, 0.01, -0.09], ["Zn", -1.69, 2.91, -0.09], ["In", 0.0, 1.92, -3.13], ["In", -1.67, -0.96, -3.13]]}}}, "notes": {"on all the methods": ["Charges from +1 to −1 were calculated, in a supercell of 63 atoms whose images lie 9.9 Å apart. There, at one mean-value k-point, away from Γ, VASP relaxed 15 defect structures with PBEsol, and then, with r²SCAN, the best at each charge that the defect held. A relaxation stops, often at its first step in the second functional, once it is predicted to gain under 4 meV more in the first or 8 meV in the second (16 after its first step), and that gain is counted. One that runs out of steps may have up to 50 meV left. The size correction (after Kumagai and Oba) uses a static permittivity of 9.4 to 13.0 by axis. Of the structures in PBEsol, 4 began from random distortions, at a charge of +1. Where PBEsol left other forms near the best there, the lowest few were relaxed in r²SCAN too. That stage found no clearly lower state that is counted.", "Only the nearest neighbours are listed, so longer bonds may be left out.", "Every value leaves out spin–orbit coupling, which in r²SCAN narrows the host's gap by 0.02 eV (1%).", "The host was relaxed with its symmetry kept. On a coarser k-mesh that both codes took, VASP's gap with the supercell's PAW files differs from our DFT code's in HSE06 by −0.051 eV (−1.7%), and in DD-RSH-CAM by −0.065 eV (−1.5%). The conduction-band bottom is set by our DFT code's gap, so depths below it from VASP's cells would change by as much against VASP's own.", "DD-RSH-CAM's share of exact exchange comes from the electronic permittivity in r²SCAN, and wasn't made self-consistent. Fitted to the screening in the random-phase approximation on r²SCAN's bands, its inverse range is 1.45 Å⁻¹.", "The search can still miss a lower structure. In 91 settled defects of a random sample, twelve further random starting structures at each charge that they held lowered the least energy at some Fermi level by over 0.1 eV in 11, in r²SCAN's first supercell. The median of those falls was 0.4 eV (17% of the gap), and the largest 1.9 eV. Counting unstable charges too, 27 of 424 states fell by over 0.1 eV. This record's values include no such further random structures.", "To scale any error here, 0.1 eV is 3.3% of this crystal's gap in HSE06. The tests and other runs of ours that the methods' notes cite mostly used earlier builds of the programs."], "on r²SCAN": ["Aligned by the mean electrostatic potential, HSE06's valence-band top lies 0.96 eV below r²SCAN's, and its conduction-band bottom 0.32 eV above r²SCAN's, whose gap is 1.76 eV with the supercell's settings. Unless it is said below, a deep level stays put while those edges move, so its depth changes by that edge's shift.", "With r²SCAN, VASP also relaxed the states that are stable or nearly so in a larger supercell, of 175 atoms whose images lie 12.8 Å apart, and corrected them likewise. That changed their energies by −0.02 eV at +1. The results include those changes, while the structures are the first cell's. Any other charge takes the change of the nearest one that was repeated. Counting from the valence-band top, the first cell alone gave (+1/0) shallow, about 0.029 eV from the conduction-band bottom by a hydrogen-like model.", "The level (+1/0) is shallow: no deeper state of its electron was found by a search that began in PBEsol, and a hydrogen-like model with a calculated band mass of 0.23 free-electron masses binds it by roughly 0.029 eV.", "At a charge of +1, it has 5 O at 2.01 to 2.31 Å, where Zn had 4 O at 1.99 Å.", "These energies put the crystal 22 meV per atom above its competing phases of other formulas, which is within the functional's error, so it is taken as level with them, which narrows the chemical potentials' range or fixes them.", "Where Sc has a partly filled d or f shell, its levels are less sure, since r²SCAN misplaces such a shell. At a charge of −1 the extra electrons spread widely from each of the search's usual starting structures that settled in PBEsol, whose conduction band lies too low. So four distorted starting structures were relaxed again at a k-point where that band lies 1.12 eV higher. None gave a settled structure with those electrons localised in the gap. A DX centre isn't ruled out.", "O₂ is taken as no richer than at 1000 K and 1 bar, and all else is at 0 K. With the Fermi level less than 2.64 eV above the valence-band top its energy is below zero, so it would form until it had pushed the Fermi level back.", "HSE06 often makes so wide a gap too narrow, by a few tenths of an eV or, in the widest, by over 2 eV, so levels may lie further from one edge or both than is given, and one just inside the true gap may be missed. The edges' error also passes into the formation energies of charged states, and of those with a shallow or localised carrier.", "The chemical potentials rest on energies at 0 K in r²SCAN, by our DFT code, of the elements, the host and any competing phases, each relaxed within its symmetry and searched for lower magnetic states in small cells. Those phases were picked from lists of known and predicted crystals by earlier calculations and learned potentials' estimates, so one may have been missed. Unmeasured cells that seem to be only the host with a little of the guest weren't counted.", "The potentials depend on a compound of which our lists have no measured structure. If it isn't really so stable, the defect would usually cost less."], "on HSE06": ["Our DFT code then relaxed the perfect cell and two of the defect's structures in HSE06, on the same lattice. The perfect cell's atoms moved by up to 0.01 Å, which gained 0.02 eV, and the defect's structures were given the same moves beforehand. The valence-band top and the gap of 3.06 eV are HSE06's by our DFT code for the crystal's own cell, whose atoms were relaxed likewise, but on a k-mesh and with its symmetry kept. That widened the gap by 0.03 eV.", "At each structure's end our DFT code searched for a lower electronic state, with the net spin free. The atoms were held in that search, so it can miss a state that is lower only once they have moved. For the states that count it found none more than 0.03 eV lower.", "With r²SCAN, VASP also relaxed the states that are stable or nearly so in a larger supercell, of 175 atoms whose images lie 12.8 Å apart, and corrected them likewise. That changed their energies by −0.02 eV at +1. HSE06 wasn't run in that cell, and its energies at those charges are given the same changes. Any other charge takes the change of the nearest one that was repeated.", "As the Fermi level rises through the gap, the defect's charge goes from +1 to 0. (+1/0) is shallow: no deeper state of its electron was found, and a hydrogen-like model with a calculated band mass of 0.23 free-electron masses binds it by roughly 0.029 eV. No negative state was found to be stable in the gap.", "Counting from the valence-band top, the study from r²SCAN's energies, in HSE06's gap of 3.03 eV on r²SCAN's structure, has (+1/0) shallow, about 0.029 eV from the conduction-band bottom by a hydrogen-like model.", "At a charge of +1, it has 5 O at 2.00 to 2.31 Å, where Zn had 4 O at 1.99 Å.", "In HSE06 some of the charge is in a band at a charge of 0, so that state is left out.", "The defect's own relaxation in HSE06 gained 0.02 eV at +1.", "Where Sc has a partly filled d or f shell, its levels are less sure, since its starting structures and spins come from semilocal functionals, and a hybrid too can misplace such a shell. At a charge of −1 the extra electrons spread widely from each of the search's usual starting structures that settled in PBEsol, whose conduction band lies too low. So four distorted starting structures were relaxed again at a k-point where that band lies 1.12 eV higher. None gave a settled structure with those electrons localised in the gap. A DX centre isn't ruled out.", "These further numbers aren't settled. A state at a charge of 0 isn't counted, since some of the charge is in a band. If it is counted, then by HSE06's own states, at +1 and 0, (+1/0) lies 0.65 eV inside the conduction band. The energy of so spread an electron depends on the cell. At its one k-point, the perfect crystal's lowest empty level lies 0.99 eV above the conduction-band bottom, and the electron gains up to 0.18 eV by exchange with itself.", "A shallow level's depth isn't the hybrid's own, since the model takes the mass and permittivity that the study in r²SCAN used. HSE06 often makes so wide a gap too narrow, by a few tenths of an eV or, in the widest, by over 2 eV, so levels may lie further from one edge or both than is given, and one just inside the true gap may be missed."], "on DD-RSH-CAM": ["Our DFT code then relaxed the perfect cell and two of the defect's structures in DD-RSH-CAM, on the same lattice. The perfect cell's atoms moved by up to 0.02 Å, which gained 0.06 eV, and the defect's structures were given the same moves beforehand. The valence-band top and the gap of 4.49 eV are DD-RSH-CAM's by our DFT code for the crystal's own cell, whose atoms were relaxed likewise, but on a k-mesh and with its symmetry kept. That widened the gap by 0.06 eV. DD-RSH-CAM's share of exact exchange falls from 100% at short range to 24% at long range, which is the inverse of the crystal's electronic permittivity, and is half way between at 0.3 Å.", "At each structure's end our DFT code searched for a lower electronic state, with the net spin free. The atoms were held in that search, so it can miss a state that is lower only once they have moved. For the states that count it found none more than 0.03 eV lower.", "With r²SCAN, VASP also relaxed the states that are stable or nearly so in a larger supercell, of 175 atoms whose images lie 12.8 Å apart, and corrected them likewise. That changed their energies by −0.02 eV at +1. DD-RSH-CAM wasn't run in that cell, and its energies at those charges are given the same changes. Any other charge takes the change of the nearest one that was repeated.", "As the Fermi level rises through the gap, the defect's charge goes from +1 to 0. (+1/0) is shallow: no deeper state of its electron was found, and a hydrogen-like model with a calculated band mass of 0.23 free-electron masses binds it by roughly 0.029 eV. No negative state was found to be stable in the gap.", "Counting from the valence-band top, the study from r²SCAN's energies, in HSE06's gap of 3.0 eV, has (+1/0) shallow, about 0.029 eV from the conduction-band bottom by a hydrogen-like model.", "At a charge of +1, it has 5 O at 1.99 to 2.31 Å, where Zn had 4 O at 2.00 Å.", "In DD-RSH-CAM some of the charge is in a band at a charge of 0, so that state is left out.", "The defect's own relaxation in DD-RSH-CAM gained 0.03 eV at +1.", "Where Sc has a partly filled d or f shell, its levels are less sure, since its starting structures and spins come from semilocal functionals, and a hybrid too can misplace such a shell. At a charge of −1 the extra electrons spread widely from each of the search's usual starting structures that settled in PBEsol, whose conduction band lies too low. So four distorted starting structures were relaxed again at a k-point where that band lies 1.12 eV higher. None gave a settled structure with those electrons localised in the gap. A DX centre isn't ruled out.", "These further numbers aren't settled. A state at a charge of 0 isn't counted, since some of the charge is in a band. If it is counted, then by DD-RSH-CAM's own states, at +1 and 0, (+1/0) lies 0.36 eV inside the conduction band. The energy of so spread an electron depends on the cell. At its one k-point, the perfect crystal's lowest empty level lies 1.03 eV above the conduction-band bottom, and the electron gains up to 0.48 eV by exchange with itself.", "A shallow level's depth isn't the hybrid's own, since the model takes the mass and permittivity that the study in r²SCAN used. In our tests on oxides of Zn, Cd or main-group metals, DD-RSH-CAM's gap was usually wider than the measured one, in nine of them by 0.7 eV on average. So this gap may be too wide, and levels may lie nearer one edge or both than is given."]}, "run_times": ["HSE06 single point, with a search for lower states, in our DFT code (63 atoms): 171 s on 8 vCPUs (AMD EPYC).", "HSE06 relaxation, with a search for lower states, in our DFT code (63 atoms): 124 s on 8 vCPUs (AMD EPYC).", "HSE06 band edges of the host in our DFT code (7 atoms): 11 s on 16 vCPUs (AMD EPYC).", "HSE06 relaxation of the host's own cell in our DFT code (7 atoms): 36 s on 8 vCPUs (AMD EPYC).", "HSE06 band edges of the host in our DFT code (7 atoms): 19 s on 8 vCPUs (AMD EPYC).", "HSE06 relaxation, with a search for lower states, in our DFT code (63 atoms): 21 s on one H200.", "HSE06 relaxation, with a search for lower states, in our DFT code (63 atoms): 19 s on one H100.", "DD-RSH-CAM single point, with a search for lower states, in our DFT code (63 atoms): 296 s on 8 vCPUs (AMD EPYC).", "DD-RSH-CAM relaxation, with a search for lower states, in our DFT code (63 atoms): 214 s on 8 vCPUs (AMD EPYC).", "DD-RSH-CAM band edges of the host in our DFT code (7 atoms): 19 s on 16 vCPUs (AMD EPYC).", "DD-RSH-CAM relaxation of the host's own cell in our DFT code (7 atoms): 60 s on 8 vCPUs (AMD EPYC).", "DD-RSH-CAM band edges of the host in our DFT code (7 atoms): 63 s on 8 vCPUs (Intel Xeon).", "DD-RSH-CAM relaxation, with a search for lower states, in our DFT code, 2 runs (63 atoms): 25 to 37 s each on one H200.", "HSE06 single point of a reference in our DFT code, 2 runs (2 atoms): 28 to 34 s each on 8 vCPUs (AMD EPYC).", "r²SCAN single point, with a search for lower states, in our DFT code, 2 runs (63 atoms): 26 to 30 s each on 8 vCPUs (AMD EPYC).", "r²SCAN single point of a reference in our DFT code, 2 runs (2 atoms): 6 to 11 s each on 8 vCPUs (AMD EPYC)."]}